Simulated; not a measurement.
{"material": "amorphous Al₇₂Si₂₂Ba₆ oxide", "family": "silicate glasses and oxynitrides", "design": {"base": "Al", "second": "Si", "second_percent": 22, "third": "Ba", "third_percent": 6, "fourth": null, "fourth_percent": 0, "nitrogen": 0}, "nominal_atomic_percent": {"Al": 27.91, "Ba": 2.33, "O": 61.24, "Si": 8.53}, "method": "One cell of this glass, which learned potentials quenched from the melt and DFT then relaxed. One cell's values scatter about the glass's. Springs kept the hot anions from pairing. So fast a quench leaves more disorder than a real glass has, and the composition may really crystallise or unmix. VASP then calculated the cells in r²SCAN+rVV10 at one k-point, without spin. A cell counts as relaxed if no force is over 0.15 eV/Å. A learned potential proposes how the ions follow a strain or a field, and directions in which it slides are pinned. That can leave one cell's modulus a fifth too high. The moduli are Voigt's averages, an upper bound. Neighbours are counted within 1.32 times the cation's usual distance to its three nearest anions, and their means are over the cations. The mean bond length averages each kind of bond's median. The formation energy is from the elements' crystals and molecules, whose runs had their own cutoff and k-meshes, with no correction. The electrons' responses are plain r²SCAN's. The spectrum is of independent electrons on a finer mesh, with the empty bands raised by HSE06's shift. Tauc's line is fitted where α is 30,000 to 200,000 per cm, and no gap is given where it ends well below the cells' lowest transitions. The index is at 633 nm, from ε∞ in a finite field, with that spectrum's dispersion.", "check_against_measurements": {"summary": "Against measurements on dense films and bulk glasses of oxides and oxynitrides, this method's mean error, and its root-mean-square error in a change, were: density 1% low and 5% (45 cases); Young's modulus 18% low and 21% (29 cases); index 1% high and 3% (34 cases); dielectric constant κ 3% low and 37% (76 cases); Tauc gap 13% low and 23% (31 cases, and 1 with no value). Over amorphous materials of all sorts, they were 1% high and 2% for 50 bond lengths, and 1% high and 13% for 53 coordination numbers. No formation energy or thermal conductivity was compared.", "properties": {"density": {"bar": "met", "least_change_taken_as_resolved": "12%"}, "Young's modulus": {"bar": "missed, with an error in a change of 21% (23% among films), against a bar of 11% and 64% for predicting no change", "least_change_taken_as_resolved": "26%"}, "refractive index": {"bar": "missed, with an error in a change of 4.1% among films, against a bar of 3.5% and 19% for predicting no change", "least_change_taken_as_resolved": "7%"}, "dielectric constant κ": {"bar": "missed, with an error in a change of 37% (45% among films), against a bar of 15% and 90% for predicting no change", "least_change_taken_as_resolved": "57%"}, "Tauc gap": {"bar": "missed, with an error in a change of 23%, against a bar of 9% and 39% for predicting no change", "least_change_taken_as_resolved": "26%"}, "mean bond length": {"bar": "missed, with an error in a change of 2.7% among films, against a bar of 2% and 22% for predicting no change", "least_change_taken_as_resolved": "4%"}, "mean coordination number": {"bar": "missed, with an error in a change of 13% (15% among films), against a bar of 10% and 69% for predicting no change", "least_change_taken_as_resolved": "17%"}}}, "atoms_in_the_cell": {"Al": 28, "Ba": 2, "O": 60, "Si": 8}, "density_g_per_cm3": 3.05, "youngs_modulus_gpa": 113.166, "mean_coordination": 4.632, "mean_bond_length_angstrom": 1.886, "formation_energy_ev_per_atom": -3.162, "static_dielectric_constant": 6.713, "refractive_index": 1.62, "tauc_gap_ev": 5.873, "bulk_modulus_gpa": 82.143, "shear_modulus_gpa": 44.54, "electronic_dielectric_constant": 2.587, "hse06_gap_between_levels_at_gamma_ev": 5.629, "failures": [], "structure_from_the_learned_potential": {"cubic_cell_side_angstrom": 10.647, "positions_angstrom": {"Al": [[0.506, 2.975, 7.75], [1.216, 8.515, 7.386], [4.53, 1.668, 1.813], [7.118, 8.045, 7.055], [6.188, 1.574, 9.973], [9.568, 9.026, 3.808], [3.188, 2.203, 9.741], [3.328, 9.939, 8.392], [3.481, 6.395, 3.378], [1.217, 0.141, 5.899], [4.178, 7.227, 8.308], [8.615, 0.231, 5.542], [10.539, 5.78, 0.115], [7.987, 7.285, 1.472], [10.058, 6.803, 7.911], [6.194, 9.048, 9.873], [2.511, 7.605, 10.382], [4.751, 5.635, 6.151], [6.148, 7.376, 3.814], [4.078, 8.981, 2.17], [5.63, 2.151, 4.225], [6.49, 10.428, 3.314], [0.198, 8.699, 1.36], [2.43, 10.646, 0.66], [8.867, 9.587, 8.351], [0.452, 3.024, 5.089], [1.916, 5.61, 6.145], [8.472, 6.504, 5.367]], "Ba": [[7.525, 4.773, 8.693], [8.001, 3.883, 1.877]], "O": [[5.733, 8.92, 2.911], [6.044, 5.075, 0.399], [7.489, 8.569, 8.809], [3.076, 4.884, 2.652], [8.957, 6.056, 0.751], [5.68, 6.922, 7.361], [4.734, 8.819, 8.955], [2.473, 8.134, 8.668], [9.553, 2.85, 8.492], [4.851, 6.417, 4.533], [4.197, 2.685, 3.299], [6.17, 1.347, 2.543], [10.284, 8.543, 8.288], [3.65, 2.873, 8.195], [4.487, 6.949, 1.927], [3.108, 8.26, 3.468], [10.19, 5.588, 9.087], [6.859, 3.358, 4.19], [7.297, 6.51, 2.866], [7.047, 7.636, 5.286], [2.217, 2.047, 0.779], [3.996, 6.542, 10.064], [5.439, 0.324, 4.651], [8.505, 6.849, 7.143], [3.142, 8.877, 0.685], [3.312, 4.474, 5.253], [0.793, 4.215, 6.444], [9.575, 3.165, 4.221], [9.633, 7.462, 4.566], [0.921, 7.237, 0.47], [1.881, 6.494, 4.486], [0.566, 1.784, 6.387], [3.345, 6.162, 7.109], [3.13, 0.427, 9.704], [2.741, 0.563, 5.077], [4.762, 2.128, 5.918], [3.705, 0.133, 1.986], [6.256, 10.602, 10.539], [9.069, 0.358, 9.245], [5.59, 4.297, 6.927], [1.62, 2.986, 3.858], [1.695, 10.242, 7.563], [6.412, 7.666, 0.414], [7.716, 2.409, 10.343], [6.121, 2.126, 8.304], [8.081, 1.866, 5.883], [8.078, 10.161, 3.953], [10.256, 10.388, 5.055], [4.378, 10.378, 7.047], [0.797, 10.124, 0.681], [9.13, 8.601, 1.891], [0.651, 8.731, 3.118], [0.669, 4.371, 0.776], [4.741, 2.277, 0.16], [8.081, 9.719, 6.753], [1.438, 2.887, 9.295], [10.146, 2.099, 0.338], [0.836, 6.804, 6.937], [1.575, 8.88, 5.614], [8.304, 4.769, 5.754]], "Si": [[9.126, 1.864, 9.716], [0.907, 2.89, 0.243], [4.185, 0.536, 5.715], [3.0, 3.76, 3.783], [1.659, 8.098, 4.231], [5.246, 6.413, 0.576], [5.023, 2.861, 7.395], [8.211, 3.289, 5.103]]}}, "structure_relaxed_by_dft": {"cubic_cell_side_angstrom": 10.644, "positions_angstrom": {"Al": [[0.515, 2.992, 7.753], [1.217, 8.518, 7.383], [4.53, 1.672, 1.811], [7.117, 8.035, 7.063], [6.193, 1.577, 9.971], [9.561, 9.024, 3.806], [3.189, 2.198, 9.74], [3.33, 9.931, 8.389], [3.482, 6.4, 3.379], [1.216, 0.145, 5.898], [4.181, 7.225, 8.304], [8.607, 0.224, 5.546], [10.534, 5.781, 0.115], [7.973, 7.28, 1.455], [10.067, 6.798, 7.911], [6.193, 9.048, 9.876], [2.501, 7.604, 10.376], [4.756, 5.638, 6.149], [6.159, 7.375, 3.818], [4.076, 8.97, 2.165], [5.628, 2.151, 4.218], [6.493, 10.426, 3.297], [0.184, 8.708, 1.352], [2.424, 0.002, 0.666], [8.864, 9.579, 8.36], [0.452, 3.022, 5.088], [1.92, 5.613, 6.138], [8.482, 6.5, 5.379]], "Ba": [[7.527, 4.769, 8.699], [7.999, 3.885, 1.889]], "O": [[5.727, 8.914, 2.918], [6.028, 5.062, 0.407], [7.491, 8.557, 8.819], [3.083, 4.89, 2.647], [8.936, 6.053, 0.715], [5.684, 6.916, 7.362], [4.735, 8.821, 8.956], [2.476, 8.131, 8.662], [9.56, 2.851, 8.491], [4.853, 6.426, 4.534], [4.192, 2.682, 3.293], [6.173, 1.358, 2.541], [10.284, 8.538, 8.292], [3.643, 2.857, 8.185], [4.476, 6.958, 1.925], [3.099, 8.26, 3.464], [10.223, 5.574, 9.077], [6.85, 3.365, 4.206], [7.286, 6.504, 2.849], [7.057, 7.628, 5.29], [2.219, 2.043, 0.789], [3.987, 6.545, 10.06], [5.437, 0.317, 4.636], [8.51, 6.843, 7.151], [3.122, 8.874, 0.689], [3.315, 4.479, 5.246], [0.802, 4.22, 6.437], [9.568, 3.158, 4.227], [9.64, 7.456, 4.565], [0.905, 7.248, 0.458], [1.883, 6.493, 4.485], [0.581, 1.791, 6.395], [3.347, 6.165, 7.103], [3.121, 0.422, 9.702], [2.736, 0.564, 5.064], [4.765, 2.117, 5.911], [3.716, 0.131, 1.978], [6.268, 10.603, 10.541], [9.069, 0.357, 9.249], [5.587, 4.294, 6.923], [1.613, 2.991, 3.85], [1.697, 10.241, 7.561], [6.4, 7.659, 0.412], [7.713, 2.42, 10.337], [6.114, 2.112, 8.297], [8.073, 1.859, 5.889], [8.076, 10.152, 3.952], [10.251, 10.384, 5.065], [4.371, 10.351, 7.03], [0.788, 10.137, 0.687], [9.114, 8.594, 1.883], [0.64, 8.733, 3.108], [0.673, 4.381, 0.789], [4.74, 2.273, 0.155], [8.078, 9.709, 6.76], [1.444, 2.895, 9.302], [10.143, 2.11, 0.344], [0.84, 6.808, 6.931], [1.571, 8.881, 5.613], [8.31, 4.768, 5.766]], "Si": [[9.127, 1.867, 9.716], [0.913, 2.897, 0.257], [4.184, 0.525, 5.7], [2.999, 3.759, 3.776], [1.647, 8.099, 4.227], [5.233, 6.407, 0.578], [5.019, 2.855, 7.384], [8.205, 3.287, 5.113]]}}, "run_times": ["melt and quench on the learned potential PET-MAD-S 1.6 (with VASP's single points, to correct its pressure), 6 runs (98 to 101 atoms): 3,388 to 5,693 s each on 4 vCPUs (AMD EPYC, Intel Xeon).", "r²SCAN+rVV10 relaxation in VASP, 6 runs (98 to 101 atoms): 222 to 682 s each on 16 vCPUs (AMD EPYC, Intel Xeon).", "r²SCAN response to a field in VASP, 4 runs (98 to 101 atoms): 839 to 1,186 s each on 16 vCPUs (AMD EPYC).", "r²SCAN+rVV10 force constants in VASP, 4 runs (98 to 101 atoms): 568 to 653 s each on 16 vCPUs (AMD EPYC).", "r²SCAN+rVV10 elastic constants in VASP, 6 runs (98 to 101 atoms): 532 to 971 s each on 16 vCPUs (AMD EPYC, Intel Xeon).", "HSE06 levels in VASP, 4 runs (98 to 101 atoms): 102 to 196 s each on 16 vCPUs (AMD EPYC, Intel Xeon).", "r²SCAN optical spectrum in VASP, 4 runs (98 to 101 atoms): 385 to 841 s each on 16 vCPUs (AMD EPYC)."]}